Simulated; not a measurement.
{"formula": "In2CrSbO8", "space_group": "Cmmm", "property": "effective masses", "method": {"name": "r²SCAN+U without spin–orbit coupling or phonons, as the bare bands' conductivity masses, averaged over each edge's carriers at 300 K", "program": "The DFT code and BoltzTraP2 26.3.1", "known_error": "We have no test on magnets, whose masses depend strongly on the functional and the U."}, "notes": ["A carrier's mass is the harmonic mean over directions.", "The distance to the next band is the least at one k-point, among the states within 0.1 eV of the edge.", "The moments are held in their order, which a real crystal may have lost at 300 K. Another order, even of nearly the same energy, can halve or double a heavy mass.", "These masses can depend strongly on the U, and with the same U two codes differed by a quarter in one of our tests. Real carriers in such a crystal may hop as small polarons, which are left out.", "The remaining notes are on the crystal's structure and ground state.", "r²SCAN+U can choose the wrong magnetic order, or give one to a crystal that really has none."], "caution": "Some of these results are doubtful; see the notes after them.", "structure": {"cell": {"a": 6.588, "b": 6.792, "c": 6.256}, "sites": [["In", "4k", 0, 0, 0.2456], ["Cr", "2b", 0.5, 0, 0], ["Sb", "2c", 0.5, 0, 0.5], ["O", "4g", 0.229, 0, 0], ["O", "4h", 0.2069, 0, 0.5], ["O", "8n", 0, 0.3187, 0.2413]], "relaxed_in": "r²SCAN+U (U = 1 eV on Cr)", "starting_structure": "a calculated one from the Alexandria database"}, "values": {"electron_mass_mₑ": 2.9, "electron_masses_by_direction_mₑ": {"along a": 1.5, "along b": 3.2, "along c": 32}, "electron_density_of_states_mass_mₑ": 4.7, "effective_density_of_conduction_states_at_300_K_per_cm3": 2.5e+20, "distance_to_the_next_conduction_band_of_its_spin_eV": 0.34, "hole_mass_mₑ": 2.2, "hole_masses_by_direction_mₑ": {"along b": 2.1, "along c": 2.2, "along a": 2.3}, "hole_density_of_states_mass_mₑ": 2.0, "effective_density_of_valence_states_at_300_K_per_cm3": 7.2e+19, "distance_to_the_next_valence_band_of_its_spin_eV": 0.13}, "ground_state": {"method": "r²SCAN+U", "program": "dft", "energy_above_hull_meV_per_atom": 103, "magnetic_order": "antiferromagnetic", "kind_of_order_is_decided_in_this_method": false}, "notes_on_the_results": {"notes": ["The gap of these bands, 0.52 eV, is well under HSE06's, 1.64, but HSE06 can overstate the gaps of such compounds, so either may be the nearer.", "The real crystal may be a metal, without these band edges.", "The magnetic cell is twice as large as the crystal's primitive cell. That folds the bands, so the next band can be the same one, brought from another wavevector.", "The remaining notes are on the crystal's structure and ground state.", "The magnetic order is undecided, since the lowest states are too close to rank with confidence.", "The gap depends on the order: in r²SCAN+U and on the same k-points, another state, with a net moment of 1.0 μB per formula unit, has a gap that is 0.26 eV narrower.", "In our tests on oxides of tetravalent or pentavalent Cr, so narrow a gap in r²SCAN with a U was typically a quarter of HSE06's. So it may be several times too narrow, though the only one that we could set against measurement was too wide."]}, "run_times": {"this_property": ["r²SCAN+U single point with band energies, 6 runs (24 atoms, 128 k-points, spin-polarised): from 18 s (bands at 1 k-point) to 75 s (bands at 320 k-points) on 16 vCPUs (AMD EPYC), summing to 4.6 min.", "BoltzTraP2, band interpolation and Boltzmann transport (24 atoms, 10 bands, 358 irreducible k-points): 5 s on 4 vCPUs (Intel Xeon).", "Together these used 74 vCPU-minutes."]}}